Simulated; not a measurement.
{"formula": "Ag2InBS4", "space_group": "I-4", "property": "point defect", "of": {"defect": "F on S's site"}, "method": {"name": "HSE06 supercell at one k-point, with the atoms held where r²SCAN left them after a search in PBEsol, and corrected for its size", "program": "VASP 6.6.1, with our DFT code for the band gap and the permittivities, and pydefect 0.10.1 for the correction"}, "notes": ["Charges from +1 to −1 were calculated, in a supercell of 48 atoms whose images lie 10.3 Å apart. There, at one mean-value k-point, away from Γ, VASP relaxed ten defect structures with PBEsol, and then, with r²SCAN, the best at each charge that the defect held. A relaxation stops, often at its first step in the second functional, once it is predicted to gain under 4 meV more in the first or 8 meV in the second, and that gain is counted. One that runs out of steps may have up to 50 meV left. The size correction (after Kumagai and Oba) uses a static permittivity of 9.6 to 10.1 by axis.", "Only the nearest neighbours are listed, so longer bonds may be left out.", "The remaining notes are on the crystal's structure and ground state.", "r²SCAN puts Cu's and Ag's filled d levels too high, so such a compound's gap is typically 0.6 to 1.1 eV too narrow, and can close."], "structure": {"cell": {"a": 5.657, "c": 10.108}, "sites": [["Ag", "2a", 0, 0, 0], ["Ag", "2c", 0, 0.5, 0.25], ["In", "2b", 0, 0, 0.5], ["B", "2d", 0, 0.5, 0.75], ["S", "8g", 0.1993, 0.2954, 0.6437]], "relaxed_in": "r²SCAN", "starting_structure": "a calculated one, made by putting other elements into a structure from the Materials Project or the Crystallography Open Database and relaxing it with the learned potential PET-OMat"}, "values": {"host_band_gap_eV": 2.15, "stable_charges": [1, -1], "transition_levels": [{"charges": "+1/-1", "above_valence_band_eV": 1.21, "below_conduction_band_eV": 0.94}]}, "ground_state": {"method": "r²SCAN", "program": "our DFT code", "energy_above_hull_meV_per_atom": 23, "magnetic_order": "none"}, "notes_on_the_results": {"notes": ["VASP then ran HSE06 on four of the defect's structures and on the perfect cell, with the atoms held. Those are the states that were stable in r²SCAN or might become so, and the hybrid hasn't tested any other charge. The valence-band top is the perfect cell's highest level, moved by r²SCAN's step from its k-point to the true top, and the gap of 2.1 eV is HSE06's by our DFT code.", "As the Fermi level rises through the gap, the defect's charge goes from +1 to −1. (+1/−1) lies 1.21 eV above the valence-band top and 0.94 eV below the conduction-band bottom. It takes more than one electron at once (negative U), and there the charge 0 lies 0.11 eV higher.", "Counting from the valence-band top, the study from r²SCAN's energies, in the same gap, has (+1/−1) at 1.10 eV.", "At a charge of +1, it has 1 B at 1.41 Å, where S had 1 B at 1.94 Å, 1 In at 2.48 Å and 2 Ag at 2.52 to 2.62 Å (of which 2 Ag are now 3.50 to 3.56 Å away and 1 In is now 2.87 Å away), and lies 0.6 Å off the site. At a charge of −1, it has 1 B at 1.40 Å and 1 Ag at 2.66 Å, where S had 1 B at 1.94 Å, 1 In at 2.48 Å and 2 Ag at 2.52 to 2.62 Å (of which 1 Ag is now 2.92 Å away and 1 In is now 2.75 Å away), and lies 0.9 Å off the site."], "on_the_method": {"known_error": "Twenty donors' levels were 0.13 eV from measured ones on average, but the eight deeper than 0.1 eV were 0.3 off and the worst 1.2."}}, "run_times": {"this_property": ["Our DFT code, r²SCAN single point (8 atoms, 4×4×4 k-mesh): 4 s on 4 vCPUs (AMD EPYC 9R45).", "Our DFT code, HSE06 single point with band energies (8 atoms, 5×5×5 k-mesh, bands at 2 k-points): 61 s on 16 vCPUs (AMD EPYC).", "Our DFT code, r²SCAN single point with band energies (8 atoms, 5×5×5 k-mesh, bands at 4 k-points): 8 s on 4 vCPUs (AMD EPYC).", "Our DFT code, r²SCAN DFPT Γ-point phonons, permittivity and Born charges with their ground state (8 atoms, 5×5×5 k-mesh, further k-points of its own for the field's response): 37 s on 16 vCPUs (AMD EPYC).", "pydefect, finite-size charge corrections, 14 runs: 2 to 3 s each on 4 vCPUs, summing to 30 s.", "Its runs, timed or not, include those on the perfect crystal, and the semilocal search for the defect's structures."]}}